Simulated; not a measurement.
{"formula": "Ca3Pd2Zn7", "space_group": "R-3m", "property": "Bader charges", "method": {"name": "r²SCAN, with Bader's analysis of the density", "program": "our DFT code", "known_error": "In our tests on over 100 crystals, our DFT code's and VASP's mean charges of an element differed by 0.01 e in the median, and by about 0.3 e at most, in perchlorates, where our DFT code's match a calculation with all the electrons."}, "notes": ["Sites are numbered by element in the order of the structure's list, and are given only where an element's atoms differ by 0.05 e or more.", "A Bader charge is not an oxidation state: in a salt it's usually smaller, and in an alloy it also counts how the atoms share the space.", "Our own script averages the atoms' charges, and gives any maximum of the density on a bond between two like atoms of a non-metal or metalloid to those atoms.", "Electrons between the atoms, as in an electride, count as an atom's unless the density has a maximum there."], "values": {"mean_charges_e": {"Ca": 1.33, "Pd": -0.76, "Zn": -0.35}, "charges_of_unlike_sites_e": {"Ca1": 1.42, "Ca2": 1.28, "Zn1": -0.74, "Zn2": -0.29}, "mean_basin_volumes_Å3": {"Ca": 14.4, "Pd": 20.8, "Zn": 19.4}}, "structure": {"cell": {"a": 5.426, "c": 25.933}, "sites": [["Ca", "3a", 0, 0, 0], ["Ca", "6c", 0, 0, 0.1448], ["Pd", "6c", 0, 0, 0.3326], ["Zn", "3b", 0, 0, 0.5], ["Zn", "18h", 0.1683, 0.8317, 0.2528]], "relaxed_in": "r²SCAN", "starting_structure": "a calculated one from the Alexandria database"}, "ground_state": {"method": "r²SCAN", "program": "our DFT code", "energy_above_hull_meV_per_atom": 39, "magnetic_order": "none"}, "run_times": {"this_property": ["Our DFT code, r²SCAN single point with Bader charges (12 atoms, 500 k-points): 30 s on 4 vCPUs (AMD EPYC)."]}}